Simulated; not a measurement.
{"formula": "BaPdAuGaSn", "space_group": "P4/nmm", "property": "electric field gradients and quadrupole couplings", "method": {"name": "r²SCAN", "program": "our DFT code", "known_error": "These runs use's own PAW data, which differ from the ground state's."}, "notes": ["The gradients are for atoms at rest. Vzz is the tensor's principal value of largest size. A coupling is the size of eQVzz/h, for the isotope's tabulated quadrupole moment Q (Stone, IAEA, INDC(NDS)-0833, 2021).", "Spin–orbit coupling is left out, which can move the gradients at and beside Au and Sn. In our tests it moved some heavy elements' by next to nothing, and Bi's in Bi₂Se₃ by over half."], "caution": "Some of these results are doubtful; see the notes after them.", "structure": {"origin_choice": 2, "cell": {"a": 4.664, "c": 10.839}, "sites": [["Ba", "2c", 0.25, 0.25, 0.233], ["Pd", "2a", 0.75, 0.25, 0], ["Au", "2c", 0.25, 0.25, 0.6591], ["Ga", "2c", 0.25, 0.25, 0.9012], ["Sn", "2b", 0.75, 0.25, 0.5]], "relaxed_in": "r²SCAN", "starting_structure": "a calculated one from the Open Quantum Materials Database"}, "values": {"sites": {"Ba": {"Vzz_1e21_V_per_m2": 0.61, "asymmetry": 0.0, "isotope": "137Ba", "quadrupole_coupling_size_MHz": 3.47, "highest_NQR_line_MHz": 1.73}, "Pd": {"Vzz_1e21_V_per_m2": 10.2, "asymmetry": 0.0, "isotope": "105Pd", "quadrupole_coupling_size_MHz": 162, "highest_NQR_line_MHz": 48.7}, "Au": {"Vzz_1e21_V_per_m2": -12.4, "asymmetry": 0.0, "Vzz_axis": "along c (towards a neighbouring Ga)", "isotope": "197Au", "quadrupole_coupling_size_MHz": 164, "highest_NQR_line_MHz": 82.0}, "Ga": {"Vzz_1e21_V_per_m2": -3.34, "asymmetry": 0.0, "isotope": "69Ga", "quadrupole_coupling_size_MHz": 13.8, "highest_NQR_line_MHz": 6.9}, "Sn": {"Vzz_1e21_V_per_m2": -15.0, "asymmetry": 0.0}}}, "ground_state": {"method": "r²SCAN", "program": "our DFT code", "energy_above_hull_meV_per_atom": 57, "magnetic_order": "none"}, "notes_on_the_results": {"notes": ["By Löwdin's projections in our DFT code, Au's d orbitals hold 9.62 electrons, and dxy + dx²−y² − (dxz + dyz)/2 − dz² is +0.01, with z along the axis of Vzz. These counts move charge from anions to cations, so they compare only between sites with like neighbours, and to about 0.03 electron. A positive imbalance makes Vzz more positive, but uneven p orbitals, which aren't counted, often outweigh it.", "The gradient at Pd is what is left of large parts that cancel. In our repeats of gradients over 0.3 × 10²¹ V/m² that passed our other checks, our DFT code's and VASP's sizes differed by over a quarter at 3 of 36 sites of Pd.", "The gradient at Au is less sure than the known error says. Those of linear gold(I) were 11 to 38% too small, and those of square-planar gold(III) up to 1.9 mm/s off, most of all where the measured one is near zero.", "At Ba, Pd, Ga and Sn, a coarser mesh of k-points may change the gradient by up to a quarter, or by 0.04 × 10²¹ V/m² where it is small."]}, "run_times": {"this_property": ["Our DFT code, r²SCAN single point with electric field gradients (10 atoms, 1,620 k-points): 62 s on 4 vCPUs (Intel Xeon).", "Our DFT code, r²SCAN single point with electric field gradients on a coarser k-mesh as a check (10 atoms, 784 k-points): 34 s on 4 vCPUs (Intel Xeon).", "Our DFT code, r²SCAN single point (10 atoms, 384 k-points): 31 s on 4 vCPUs (AMD EPYC).", "Together these used 8.5 vCPU-minutes."]}}